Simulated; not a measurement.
{"formula": "Cu3TiO4", "space_group": "C2/m", "property": "electronic permittivity and Born charges", "method": {"name": "HSE06 perturbation theory, with the ions held, on the structure from r²SCAN+U (U = 1.4 eV on Ti), in its magnetic order and averaged over that order's domains", "program": "dft", "known_error": "In our tests of HSE06 on 15 magnetic insulators, beside four in which it gave no value or didn't finish, the electronic permittivity was typically 6% from the measured one, and no crystal's mean error was much over 10%, except in two compounds of Eu, whose values were 20 and 51% too high."}, "notes": ["The indices and the reflectance, at normal incidence, hold well below the gap and above the vibrations, and the polarisability is by Clausius and Mossotti's relation. A single permittivity is a mean over directions, and the single index and the reflectance follow from the mean electronic permittivity. The principal indices are listed lowest first, and the birefringence is their spread.", "Tensors have x along a and y in the plane of a and b, and a Born tensor is that of the atom at its site's listed position, with a row for each direction of the field. An element's sites are numbered in the structure's order.", "The structure's stability wasn't tested in HSE06.", "The remaining notes are on the crystal's structure and ground state.", "r²SCAN binds monovalent Cu in oxides too weakly against divalent Cu and the metal, by about 0.1 eV for each Cu atom in our test against measurement. So it makes Cu₂O unstable against CuO and Cu, though the real one is stable.", "r²SCAN+U can choose the wrong magnetic order, or give one to a crystal that really has none."], "caution": "Some of these results are doubtful; see the notes after them.", "values": {"electronic_permittivity": 5.55, "refractive_index": 2.36, "principal_refractive_indices": [2.244, 2.245, 2.563], "birefringence": 0.318, "reflectance_below_the_gap": 0.163, "electronic_polarisability_Å3_per_formula_unit": 13.7, "electronic_permittivity_tensor": [[5.04, 0, 0], [0, 6.57, 0], [0, 0, 5.04]], "born_charges_e": [{"site": "Cu1", "mean": 2.08, "tensor": [[0.92, 0, -0.01], [0, 2.66, 0], [0.26, 0, 2.65]]}, {"site": "Cu2", "mean": 0.79, "tensor": [[1.32, 0, 0.16], [0, 0.59, 0], [0.2, 0, 0.46]]}, {"site": "Ti", "mean": 5.6, "tensor": [[4.92, 0, -0.39], [0, 7.52, 0], [-1.29, 0, 4.34]]}, {"site": "O1", "mean": -2.55, "tensor": [[-2.4, 0, -0.58], [0, -3.74, 0], [0, 0, -1.51]]}, {"site": "O2", "mean": -2.07, "tensor": [[-1.83, 0, 0.62], [0, -1.94, 0], [0.32, 0, -2.45]]}]}, "structure": {"cell": {"a": 11.684, "b": 2.943, "c": 5.774, "beta": 106.95}, "sites": [["Cu", "2a", 0, 0, 0], ["Cu", "4i", 0.2657, 0, 0.7066], ["Ti", "2d", 0, 0.5, 0.5], ["O", "4i", 0.1042, 0, 0.6555], ["O", "4i", 0.4291, 0, 0.7792]], "relaxed_in": "r²SCAN+U (U = 1.4 eV on Ti)", "starting_structure": "a calculated one from the Alexandria database"}, "ground_state": {"method": "r²SCAN+U", "program": "dft", "energy_above_hull_meV_per_atom": 36, "magnetic_order": "ferromagnetic", "kind_of_order_is_decided_in_this_method": false}, "notes_on_the_results": {"notes": ["Where the gap without exact exchange is narrow or closed, as it is here, HSE06's electronic permittivity can be far off.", "The remaining notes are on the crystal's structure and ground state.", "The crystal's relaxation began in space group Cm with 8 atoms in the primitive cell, and ended within 0.03 Å of the higher symmetry of space group C2/m.", "The magnetic order is undecided, since the lowest states are too close to rank with confidence.", "The gap depends on the order: in r²SCAN+U and on the same k-points, another state, with opposed spins and no net moment, has a gap that is 0.17 eV wider.", "The crystal has moments on Cu, which has no U, and in our tests on such compounds the gap in r²SCAN+U was typically a third of HSE06's."]}, "run_times": {"this_property": ["HSE06 single point (8 atoms, 96 k-points, spin-polarised): 45 s on 16 vCPUs (Intel Xeon).", "HSE06 DFPT permittivity and Born charges with their ground state (8 atoms, 96 k-points, 128-point k-mesh for the field's response in a reduced basis, 432-point k-mesh for the sum of the electric susceptibility, 16-point k-mesh for the exact exchange in that response, spin-polarised): 44 min on 16 vCPUs (Intel Xeon).", "Together these used 12 vCPU-hours."]}}